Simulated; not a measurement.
{"formula": "BaMgGeS4", "space_group": "Fdd2", "property": "band gap under pressure", "method": {"name": "r²SCAN+rVV10, from cells of slightly less and more volume with the shape and atoms relaxed, at 0 K", "program": "dft", "known_error": "In our tests of r²SCAN on nine mostly stiff crystals without moments, the gap's dE/d ln V was on average 1.0 eV from the measured one and its dE/dP 7 meV per GPa, though a soft crystal's error per GPa can be many times that."}, "notes": ["The remaining notes are on the crystal's structure and ground state.", "The gap in r²SCAN+rVV10 is typically 20 to 30% too narrow, by our tests."], "caution": "Some of these results are doubtful; see the notes after them.", "structure": {"cell": {"a": 21.175, "b": 21.765, "c": 12.59}, "sites": [["Ba", "8a", 0, 0, 0], ["Ba", "8a", 0, 0, 0.4906], ["Ba", "16b", 0.0033, 0.2485, 0.9954], ["Mg", "16b", 0.0764, 0.3745, 0.2832], ["Mg", "16b", 0.1107, 0.3763, 0.7525], ["Ge", "16b", 0.0684, 0.125, 0.206], ["Ge", "16b", 0.1116, 0.1253, 0.7468], ["S", "16b", 0.0257, 0.375, 0.6267], ["S", "16b", 0.032, 0.1239, 0.8596], ["S", "16b", 0.048, 0.1265, 0.3775], ["S", "16b", 0.0514, 0.3753, 0.0968], ["S", "16b", 0.1171, 0.206, 0.6384], ["S", "16b", 0.1176, 0.0457, 0.6363], ["S", "16b", 0.1195, 0.0441, 0.1404], ["S", "16b", 0.1199, 0.205, 0.1384]], "relaxed_in": "r²SCAN+rVV10", "starting_structure": "a guess, made by putting other elements into another crystal's structure, and relaxing or resizing it with learned potentials"}, "values": {"gap_slope_with_pressure_meV_per_GPa": -22.1, "gap_slope_with_log_volume_eV": 0.84, "least_direct_gap_slope_with_log_volume_eV": 0.84, "hydrostatic_bulk_modulus_GPa": 37.8}, "ground_state": {"method": "r²SCAN+rVV10", "program": "dft", "energy_above_hull_meV_per_atom": 10, "band_gap_eV": 3.14, "magnetic_order": "none"}, "notes_on_the_results": {"notes": ["With 2% less and more volume (steps of 0.02 in ln V), and the shape and atoms relaxed, the pressure changes by +0.79 and −0.72 GPa, which is a bulk modulus of 37.8 GPa. Each 1% of volume changes a by 0.29%, b by 0.49% and c by 0.22%.", "The r²SCAN+rVV10 gap changes by −17 meV when squeezed and by +16 meV when stretched, so dE/d ln V is 0.84 eV and dE/dP is −22.1 meV per GPa.", "The gap stays direct, so the least direct gap has nearly the same slope.", "A slope of under 1 eV in the volume is within the method's error, so even its sign is unsure."]}, "run_times": {"this_property": ["r²SCAN+rVV10 relaxation in a fixed cell, 6 runs (56 atoms, 3×3×3 k-mesh): from 32 s (1 step) to 2.7 min (5 steps) on 16 vCPUs (Intel Xeon), summing to 10 min.", "r²SCAN+rVV10 single point with band energies, 3 runs (56 atoms, 2×2×2 k-mesh, bands at 13 k-points): 39 s to 1.7 min each on 16 vCPUs (Intel Xeon), summing to 3.7 min.", "Together these used 3.8 vCPU-hours."]}}